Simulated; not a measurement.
{"fragment": "SiCl2F", "formula": "SiCl2F", "face": "tetragonal MoSi₂(110)", "about": "Part of a network of reactions for the thermal atomic layer deposition of MoSi2 on itself. The slab was cut from the crystal at rev-vdW-DF2's lattice (a = 3.215, c = 7.867 Å), and is 6.8 Å thick, with its lowest 50% of atoms held and Mo and Si outermost. In rev-vdW-DF2 its surface energy is 8% above that of the lowest face that was tried, (112), at chemical potentials midway between those of the film's equilibria with its two neighbouring solids. In rev-vdW-DF2's tests of this slab with Cl, CO and an adatom, a finer k-mesh than the energies' moved an energy of adsorption by up to 0.005 eV (0.2%), a wider cell (where the site was the same) by 0.007 eV (0.3%), and more held layers by 0.04 eV (2.1%), where the percentages are of those energies' mean size. The film is taken to be this form of the crystal, though it may grow in another, or be amorphous.", "method": "Plane-wave PAW DFT. rev-vdW-DF2 made the structures and vibrations, from starts that learned potentials proposed, and r²SCAN+rVV10, optB88-vdW and RPBE are single points on those structures. optB88-vdW is close kin to rev-vdW-DF2, so their agreement shows little, and RPBE has no dispersion, so it binds large fragments too weakly. A star marks what is adsorbed. Each fragment is alone in its cell on a clean face, where a film that grows is crowded and rough. Energies are electronic, with no zero-point energy unless they say so. The slab is Mo28Si56, with its lowest 42 atoms held, in a cell of 1.25 nm² by 22.5 Å, with a dipole correction. Its k-mesh is 2×2 shifted for structures and 3×3 for energies, which are extrapolated from a Gaussian smearing of 0.2 eV. Each energy had a search for lower electronic states. rev-vdW-DF2's also tested for a magnet, and the other methods have spin only where it found one. Free molecules and solids were relaxed in rev-vdW-DF2 too, in cells and meshes of their own, and each method has one cutoff for them and the slab. Atoms count as bonded within 1.22 times the sum of their covalent radii plus 0.1 Å, and hollows of different stacking aren't told apart. Wavenumbers are with the slab held still, so by the reduced mass the stretch of a bond to one of its atoms is too low, by up to about half where that atom is much the lighter.", "search": "The learned potential PET-MAD relaxed 112 starts, which were made by docking it at random sites. It then tried 64 changes to the lowest. Another learned potential relaxed 144 more starts. DFT relaxed 5 of the proposed structures.", "known_errors": ["Against 9 binding energies of H, O and small molecules on Ru, Rh and Ir, derived from measurements, the mean absolute error was 0.33 eV (29% of the mean size) in rev-vdW-DF2, 0.49 (43%) in r²SCAN+rVV10, 0.33 (29%) in optB88-vdW and 0.29 (25%) in RPBE. In rev-vdW-DF2, all of them were too strong. RPBE's error is mostly that of NH₃ and two alkanes, which it binds too weakly or not at all. In rev-vdW-DF2, 7 differences between them of over 0.2 eV (0.61 on average) were 25% off, and 100% had the right sign. So rev-vdW-DF2 missed our pass mark (0.2 eV and 25%, with differences under 50% off and 85% right in sign). Trends between faces are barely tested. No measured case had a halogen, a precursor or a large ligand, or was on Mo or a compound.", "A random 75 early fragments were searched again, about three times as hard and from another seed. In rev-vdW-DF2 that found a state over 0.1 eV lower (3% of a mean formation energy) in 6 of them, by at most 0.8 eV. The larger ones among them had had about 50 to 65 starts on PET-MAD, where later ones have 112."], "formation_energy_eV": {"reaction": "HF(g) + SiH4(g) + 2 HCl(g) → SiCl2F* + 3.5 H2(g)", "rev-vdW-DF2": -4.35, "r²SCAN+rVV10": -4.36, "optB88-vdW": -4.41, "RPBE": -2.96, "range": "1.45 eV, 36% of their mean size (0.06 eV without RPBE)", "signs": "agree"}, "in_rev-vdW-DF2": {"bonded": "Si to 1 Mo and 1 Si; Cl to 1 Mo (×2)", "bonds_to_the_slab_Å": {"Si2–Mo(s)": [2.51], "Si2–Si(s)": [2.7], "Cl3–Mo(s)": [2.65], "Cl4–Mo(s)": [2.72]}, "own_bonds_Å": {"F1–Si2": 1.61, "Si2–Cl3": 2.34, "Si2–Cl4": 2.33}, "bader_charge_e": -0.64, "bader_charges_e": {"F1": -0.85, "Si2": 1.51, "Cl3": -0.65, "Cl4": -0.65}, "work_function_eV": {"clean": 4.45, "with_it": 5.01}, "d_band_centre_of_the_bonded_atoms_when_clean_eV": -0.11, "largest_move_of_a_slab_atom_Å": 0.27, "wavenumbers_cm-1": "69 80 89 142 155 164 187 192 232 267 312 830", "poses_and_their_eV_above_it_on_the_structures_mesh": [["Si to 1 Mo and 1 Si; Cl to 1 Mo (×2)", 0.0], ["Si to 1 Mo; Cl to 1 Mo", 0.02], ["Si to 1 Mo and 1 Si; Cl to 1 Mo (×2)", 0.07], ["Si to 1 Mo; Cl to 1 Mo", 0.09], ["Si to 1 Mo", 0.15]], "structure_Å": "F1 0.00 0.00 3.67; Si2 -0.18 0.45 2.14; Cl3 0.88 2.52 2.42; Cl4 -2.25 1.47 2.44; Si(s) -0.67 1.62 -0.25; Mo(s) 0.18 -0.78 -0.02; Mo(s) 1.08 3.48 -0.05; Mo(s) -3.17 2.01 -0.06"}, "run_times": ["a search for a fragment's poses with the learned potential PET-MAD (88 atoms): 649 s on 16 vCPUs (Intel Xeon).", "relaxations with a learned potential, and not DFT (88 atoms): 18 s on one shared H100.", "rev-vdW-DF2 relaxation of a slab, 6 runs (84 to 88 atoms): 23 to 447 s each on 16 vCPUs (AMD EPYC, Intel Xeon).", "rev-vdW-DF2 single point on a slab, with a search for lower electronic states, 4 runs (84 to 88 atoms): 35 to 346 s each on 16 vCPUs (AMD EPYC, Intel Xeon).", "r²SCAN+rVV10 single point on a slab, with a search for lower electronic states, 2 runs (84 to 88 atoms): 152 to 251 s each on 16 vCPUs (AMD EPYC, Intel Xeon).", "optB88-vdW single point on a slab, with a search for lower electronic states, 2 runs (84 to 88 atoms): 37 to 63 s each on 16 vCPUs (AMD EPYC, Intel Xeon).", "RPBE single point on a slab, with a search for lower electronic states, 2 runs (84 to 88 atoms): 42 to 101 s each on 16 vCPUs (Intel Xeon).", "rev-vdW-DF2 force constants of an adsorbate by finite differences in the DFT code (88 atoms): 401 s on 16 vCPUs (AMD EPYC)."]}